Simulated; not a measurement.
{"formula": "NaCdBi", "space_group": "P6_3mc", "property": "optical response and colour of a metal", "method": {"name": "r²SCAN+rVV10", "program": "dft", "known_error": "In our tests on 21 metals, its reflectance near 633 nm missed the measured one by 4 percentage points in the median, but by 19 to 28 in copper, TiN and AuAl₂, and in an earlier test by 38 in VN."}, "notes": ["The spectrum is that of independent particles, without local fields or spin–orbit coupling. The free electrons' damping isn't calculated, but taken as 0.1 eV. The transitions between bands are smeared by 0.1 eV, and their lifetimes, which would smooth peaks and dips, are left out.", "A reflectance is a flat surface's at normal incidence, and the colour is that of its mirror reflection in daylight. They and ε are means over polarisations. The film is free-standing and has that mean ε, and the sunlight is AM1.5G. The sphere is far smaller than the wavelength, and a value for a range is a mean over photon energy."], "caution": "Some of these results are doubtful; see the notes after them.", "structure": {"cell": {"a": 4.922, "c": 7.859}, "sites": [["Na", "2a", 0, 0, 0], ["Cd", "2b", "1/3", "2/3", 0.1852], ["Bi", "2b", "1/3", "2/3", 0.7959]], "relaxed_in": "r²SCAN+rVV10", "starting_structure": "a calculated one from the Open Quantum Materials Database"}, "values": {"unscreened_plasma_energy_of_free_electrons_eV": null, "polarisation_of_plasmon_and_onset": "none, as they are those of the mean ε", "lowest_plasmon_eV": null, "interband_onset_eV": null, "reflectance_percent": {"450 nm": 56, "550 nm": 50, "633 nm": 49, "650 nm": 49}, "permittivity_at_633_nm": {"ε1": 17, "ε2": 20}, "interband_ε2": {"0.5 eV": 4.7, "0.75 eV": 4.7, "1 eV": 5.4, "1.25 eV": 10, "1.5 eV": 11, "2 eV": 20, "3 eV": 16, "5 eV": 6.1}, "colour_CIELAB": {"L*": 77, "a*": 0, "b*": -4, "C*": 5}, "sunlight_absorbed_by_an_opaque_piece_percent": 53, "daylight_through_a_10_nm_film_percent": 19, "width_of_hyperbolic_range_eV": 0.0, "absorption_of_a_small_sphere_in_water_um2_per_um3": {"400 to 700 nm": 11, "700 to 1350 nm": 2.1}, "mean_interband_ε2_from_800_to_2500_nm": 7.2}, "ground_state": {"method": "r²SCAN+rVV10", "program": "dft", "energy_above_hull_meV_per_atom": 0, "magnetic_order": "none"}, "notes_on_the_results": {"notes": ["In this method it is a semimetal, whose few free carriers depend on how the Fermi level is smeared. Their plasma energy comes out about 0.5 eV (0.6 across c and 0.5 along c), which is too rough to count as a value, and the plasmon gets none either.", "Up to 8 eV, the mean ε₂ of the transitions between bands has local peaks of 27 at 2.6 eV and 15 at 3.9 eV. It is already over 1 at 0.3 eV, the lowest energy that is looked at, so no onset is given.", "At 633 nm, depending on the polarisation, it reflects 48% across c and 52% along c, a contrast of 5 points by the unrounded values.", "Between 0.5 and 5 eV, a small sphere of it in water absorbs with its most prominent peak at 3.32 eV, where its cross-section for each volume is 30 μm² per μm³ and ε is 2.1 + 6.3i for the polarisation that absorbs most. By 5 eV that cross-section has risen further, to 83. The sphere's plasmon needs ε₁ near −3.5 and a small ε₂.", "From 2.75 eV to 3.06 eV, ε₁ is negative for one polarisation and positive for another, and that is the widest of several such stretches. But to count as hyperbolic it has to be larger in size than ε₂ in both, and no such range is 0.05 eV wide. Within that stretch it comes nearest at 2.96 eV, where ε is 2.9 + 18i across c and −4.4 + 9.7i along c.", "The remaining notes are on the crystal's structure and ground state.", "An estimate puts this formula's other structure higher. It rests on a stored DFT result in the DFT code's r²SCAN, shifted by a fit to the scale of the DFT code's r²SCAN+rVV10. Only the shift depends on a structure that a learned potential relaxed.", "The ground state's bands, in r²SCAN+rVV10, touch or overlap only slightly, and that functional can close a real gap."]}, "run_times": {"this_property": ["r²SCAN+rVV10 single point with independent-particle optics (6 atoms, 486 k-points, 91 bands, k·p interpolation between the k-points): 85 s on 4 vCPUs (Intel Xeon)."]}}